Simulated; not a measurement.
{"formula": "La3NiAl5", "space_group": "P-62m", "property": "optical response and colour of a metal", "method": {"name": "r²SCAN", "program": "dft", "known_error": "In our tests on 21 metals, its reflectance near 633 nm missed the measured one by 4 percentage points in the median, but by 19 to 28 in copper, TiN and AuAl₂, and in an earlier test by 38 in VN."}, "notes": ["The spectrum is that of independent particles, without local fields or spin–orbit coupling. The free electrons' damping isn't calculated, but taken as 0.1 eV. The transitions between bands are smeared by 0.1 eV, and their lifetimes, which would smooth peaks and dips, are left out.", "A reflectance is a flat surface's at normal incidence, and the colour is that of its mirror reflection in daylight. They and ε are means over polarisations. The film is free-standing and has that mean ε, and the sunlight is AM1.5G. The sphere is far smaller than the wavelength, and a value for a range is a mean over photon energy.", "r²SCAN misplaces the f levels of La, so the transitions from or to them are unreliable.", "The lowest plasmon is taken as the first energy at which ε₁ rises through zero with an ε₂ under 2, or under 5 if that zero is sharp. The strongest peak of energy loss can lie far higher. Over 8 eV ε₁ often grazes zero, so the plasmon can be many eV wide, and another zero could have counted. Its energy hasn't been tested against measurement."], "values": {"unscreened_plasma_energy_of_free_electrons_eV": 2.41, "least_unscreened_plasma_energy_over_polarisations_eV": 2.33, "polarisation_of_plasmon_and_onset": "none, as they are those of the mean ε", "lowest_plasmon_eV": 12.98, "interband_onset_eV": null, "reflectance_percent": {"450 nm": 60, "550 nm": 57, "633 nm": 56, "650 nm": 56}, "permittivity_at_633_nm": {"ε1": 2.5, "ε2": 26}, "interband_ε2": {"0.5 eV": 41, "0.75 eV": 28, "1 eV": 33, "1.25 eV": 36, "1.5 eV": 28, "2 eV": 26, "3 eV": 14, "5 eV": 7.7}, "colour_CIELAB": {"L*": 80, "a*": 1, "b*": -2, "C*": 2}, "sunlight_absorbed_by_an_opaque_piece_percent": 43, "daylight_through_a_10_nm_film_percent": 19, "width_of_hyperbolic_range_eV": 0.0, "absorption_of_a_small_sphere_in_water_um2_per_um3": {"400 to 700 nm": 13, "700 to 1350 nm": 4.2}, "mean_interband_ε2_from_800_to_2500_nm": 32}, "structure": {"cell": {"a": 7.246, "c": 4.539}, "sites": [["La", "3f", 0.3978, 0, 0], ["Ni", "1a", 0, 0, 0], ["Al", "2d", "1/3", "2/3", 0.5], ["Al", "3g", 0.7759, 0, 0.5]], "relaxed_in": "r²SCAN", "starting_structure": "a guess, made by putting other elements into a known structure and scaling its cell"}, "ground_state": {"method": "r²SCAN", "program": "dft", "energy_above_hull_meV_per_atom": 95, "magnetic_order": "none"}, "notes_on_the_results": {"notes": ["The free electrons' plasma energy is 2.41 eV (2.5 across c and 2.3 along c). The mean ε₁ first rises through zero at 0.57 eV, but with an ε₂ of 37 that is too damped to count as a plasmon. The lowest zero that is sharp, or has little loss, is the plasmon at 12.98 eV.", "Up to 8 eV, the mean ε₂ of the transitions between bands has a local peak of 37 at 1.2 eV. It is already over 1 at 0.3 eV, the lowest energy that is looked at, so no onset is given. A clear window, in which it stays under 1 just above the plasmon, is looked for only where the plasmon lies under 5 eV.", "At 633 nm, depending on the polarisation, it reflects 58% across c and 51% along c, a contrast of 7 points.", "The absorption of a small sphere of it in water has no strong, clear peak between 0.5 and 5 eV, but rises to 70 μm² per μm³ by 5 eV. The sphere's plasmon needs ε₁ near −3.5 and a small ε₂.", "From 2.02 eV to 2.55 eV, ε₁ is negative for one polarisation and positive for another, and that is the widest of several such stretches. But to count as hyperbolic it has to be larger in size than ε₂ in both, and no such range is 0.05 eV wide. Within that stretch it comes nearest at 2.36 eV, where ε is −4.0 + 22i across c and 2.5 + 19i along c."]}, "run_times": {"this_property": ["r²SCAN single point with independent-particle optics (9 atoms, 360 k-points, 135 bands, k·p interpolation between the k-points): 83 s on 4 vCPUs (AMD EPYC)."]}}